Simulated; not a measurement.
{"formula": "Ba2MnB6O12", "space_group": "R-3", "property": "magnetic ground state among collinear orders", "method": {"name": "r²SCAN+U (U = 1.7 eV on Mn)", "program": "dft", "known_error": "On oxides and halides with a U in our tests, it told rightly whether a magnet has a net moment or is an antiferromagnet in 158 of 184, missed measured ordered moments by 0.3 μB on average, and gave an order to 10 of 11 that really have none."}, "notes": ["The moments are spins alone, and a site's is that within a sphere whose radius is about 0.4 of its atom's shortest bond.", "In our tests on oxides of divalent Mn or Ni, the gap in r²SCAN with a U was mostly too narrow, by up to 1.8 eV."], "caution": "Some of these results are doubtful; see the notes after them.", "values": {"magnetic_order": "ferromagnetic", "kind_of_order_is_decided_in_this_method": false, "net_moment_μB_per_formula_unit": 5.0, "magnetisation_T": 0.24, "site_moments_μB": {"Mn": 4.33}, "list_of_orders": [{"order": "spins opposed in 2/3 of the Mn–Mn pairs at 6.98 Å", "energy_meV_per_magnetic_atom": -0.2}, {"order": "spins opposed in 1/3 of the Mn–Mn pairs at 6.98 Å", "energy_meV_per_magnetic_atom": -0.1}, {"order": "parallel spins", "energy_meV_per_magnetic_atom": 0}, {"order": "spins opposed in all of the Mn–Mn pairs at 6.98 Å", "energy_meV_per_magnetic_atom": 0.0}]}, "structure": {"cell": {"a": 7.118, "c": 16.914}, "sites": [["Ba", "6c", 0, 0, 0.2106], ["Mn", "3a", 0, 0, 0], ["B", "18f", 0.0523, 0.2217, 0.5873], ["O", "18f", 0.0023, 0.7598, 0.0828], ["O", "18f", 0.0497, 0.2133, 0.4114]], "relaxed_in": "r²SCAN+U (U = 1.7 eV on Mn)", "starting_structure": "a measured one from the Crystallography Open Database"}, "ground_state": {"method": "r²SCAN+U", "program": "dft", "energy_above_hull_meV_per_atom": 0}, "notes_on_the_results": {"notes": ["By their coarse meshes of k-points, the list's energies can be several meV off.", "The lowest orders that were compared lie within 1 meV per magnetic atom of each other, so in this method the crystal would order only below about 10 K, if at all, unless other pairs of spins couple more strongly.", "The magnetic order is undecided, since the lowest states are too close to rank with confidence. One of them has opposed spins and no net moment, and the values are for another.", "No state is clearly lower than this one, of those found from four collinear starts. The list's distances and energies, per Mn, are from rougher runs with fewer k-points, on the structure relaxed from parallel spins. With the full k-points, and relaxed only where that promised a gain, the best other state lies 0.1 meV per Mn lower. That is so slight that parallel spins are shown by convention. The gap depends on the order: in r²SCAN+U and on the same k-points, another state, with opposed spins and no net moment, has a gap that is 0.11 eV wider."]}}